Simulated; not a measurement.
{"material": "amorphous SiO₂/largely crystalline HfO₂ with an oxide layer of 75% Tm and 25% C", "family": "dipole layers between amorphous silica and largely crystalline hafnia", "design": {"dopant": "Tm", "codopant": "C", "share": 25}, "added_cations_1e14_per_cm2": {"C": 1.81, "Tm": 5.44}, "method": "Learned potentials made this structure. NEP89 quenched the two films, and PET-MAD relaxed them, and then, with every mass set to 25 u, melted the middle of the stack at 5000 K, held it at 3200 K for 4.5 ps, cooled it to 1400 K in 9 ps and then to 100 K, and relaxed it. r²SCAN in our DFT code at 500 eV (PAW, Γ point, dipole correction) then relaxed it for up to 12 steps, towards 0.12 eV/Å. Atoms tagged 0 stayed where the potentials put them, and those tagged 2 moved as one body. The undoped stacks' and crystalline oxides' values were calculated beforehand in our DFT code, with the same PAW files. A threshold shift is the vacuum step of a blank, which is the same stack with a layer of HfO₂, less this stack's. The learned potential is poor for open 4f shells, so it melted Lu in place of Tm, and only the DFT relaxation tells the two apart. There Tm is trivalent, with its 4f electrons held in the core, so their levels are left out of the gap. In trials with C alone, no chain of bonds joined the silica to the hafnia in 12 of 16 cells. The shift of such a cell is that of two separate faces with the oxide between them, and not of a bonded gate stack. About half of the carbon was free CO₂.", "check_against_measurements": "This method missed its check: for six elements, differences between mean shifts were 0.32 V off, where 0.25 was allowed and predicting no change gives 0.44. That supports a large change's direction, and not its size. The other quantities are unchecked. No measured shift was compared for C. No measured shift was compared for Tm.", "limits": "There is no silicon channel, gate metal or fixed charge, and the layer was put at the interface by hand. The potentials have no explicit long-range electrostatics. PET-MAD's energies favour large dipoles more than r²SCAN's do, so it probably exaggerates differences between layers. The slab's free faces can set its gap. The melt's height is fixed by an assumed volume for each oxide, which the added thickness mostly repeats.", "note": "This is one small glass. Its step scatters from glass to glass by 0.6 to 1.2 V, depending on the layer, so only the mean of many is a prediction. A state's shares are as our DFT code divides it among the atoms, and another division would give other shares.", "caution": "Some of these results are doubtful; see the notes after them.", "zero_of_the_shifts": "The blank only adds HfO₂ to HfO₂, which should shift nothing, yet its vacuum step lies 0.26 ± 0.05 V from that of the stack with no layer, for an unknown cause. So the zero of these shifts is unsure by about that much, and those from the blank were mostly more negative than the measured ones.", "threshold_shift_of_all_cells_V": {"mean": -0.318, "standard_error": 0.092, "cells": 124, "mean_from_the_stack_with_no_layer": -0.047}, "r2SCAN": {"vacuum_step_hafnia_less_silica_eV": -2.109, "slab_gap_eV": 3.104, "highest_filled_state_shares": {"O": 0.95, "Si": 0.04, "Hf": 0.0, "C": 0.0, "Tm": 0.01}, "lowest_empty_state_shares": {"O": 0.4, "Si": 0.0, "Hf": 0.6, "C": 0.0, "Tm": 0.0}, "threshold_shift_V": 1.14, "largest_force_left_eV_per_angstrom": 0.141, "dopants": {"C": {"effective_coordination_number": 2.45, "oxygen_bond_angstrom": 1.219, "share_of_its_oxygens_on_Si": 0.0, "share_of_its_oxygens_on_Hf": 0.2}, "Tm": {"effective_coordination_number": 4.71, "oxygen_bond_angstrom": 2.183, "share_of_its_oxygens_on_Si": 0.65, "share_of_its_oxygens_on_Hf": 0.17}}, "Si_O_Si_bridges": 38, "oxygens_on_one_Si": 20, "O_O_bonds": 0}, "structure_from_the_learned_potentials": {"cell_angstrom": [10.5, 10.5, 30.0], "elements": "O O O Si O O Si O O Si Si Si O O Si Si O Si O Si O Si Si Si O O Si O Si O O O Si Si O O Si O O Si O O Si O O O O O O O O O O Si O Si Si O O Si O O O O O O O O Si O O O O Hf Hf O O O O O O O O Hf Hf O O Hf O O O Hf O O O O Hf Hf O O O O Hf O Hf O O O Hf O Hf Hf O O O O O Hf Hf Hf O O O Hf Hf O O Hf O Hf O O O Hf O Hf O O O O Hf O Hf O O O C Tm O O O Tm O Tm Tm C O O O Tm O O O O Tm", "tags": "011011110011110001000010000011011101011110111101000011001110011110001010212112212221211212111111112222111222212212111221122122111222221121122211111111111111111111111", "positions_angstrom": [[9.99, 1.163, 5.664], [7.34, 0.848, 11.502], [6.864, 8.654, 13.73], [6.334, 0.602, 7.454], [10.276, 8.034, 9.584], [10.093, 7.72, 12.408], [8.918, 1.235, 11.968], [9.489, 0.117, 12.96], [8.33, 4.993, 8.157], [7.31, 4.896, 9.421], [0.325, 2.039, 9.631], [4.545, 8.608, 10.201], [8.454, 9.196, 10.765], [0.531, 3.32, 10.531], [10.016, 8.405, 8.045], [2.273, 7.023, 7.275], [2.165, 5.665, 6.376], [7.12, 5.468, 11.716], [5.89, 4.426, 8.741], [10.462, 2.546, 6.454], [2.137, 4.033, 8.446], [7.879, 7.685, 6.231], [3.518, 5.253, 17.58], [8.198, 4.75, 6.54], [9.816, 9.944, 7.544], [5.176, 10.099, 6.902], [4.969, 8.501, 7.124], [7.59, 0.715, 6.436], [8.168, 2.324, 14.488], [7.07, 6.294, 10.268], [8.616, 7.689, 7.669], [5.114, 5.181, 17.751], [4.14, 5.886, 11.816], [10.002, 8.65, 11.053], [2.608, 6.528, 8.8], [7.783, 4.127, 10.808], [9.007, 10.452, 6.219], [4.194, 10.491, 14.195], [5.617, 5.283, 12.243], [7.198, 10.13, 10.379], [2.745, 0.563, 12.098], [3.49, 7.952, 6.68], [6.388, 9.151, 19.468], [6.802, 1.578, 14.213], [9.571, 1.327, 10.481], [9.076, 1.423, 15.549], [8.546, 9.016, 5.468], [3.236, 6.1, 13.111], [6.987, 0.029, 8.819], [0.841, 7.789, 7.324], [8.214, 6.169, 5.697], [1.482, 3.083, 6.093], [3.497, 4.916, 10.671], [2.71, 0.175, 13.702], [6.249, 7.796, 6.386], [5.566, 3.624, 7.342], [2.193, 5.211, 9.703], [8.251, 5.801, 12.772], [1.617, 1.044, 9.684], [2.477, 4.132, 6.861], [10.492, 2.224, 8.036], [8.924, 2.593, 12.96], [5.751, 9.538, 10.903], [3.215, 9.507, 10.081], [6.16, 2.111, 17.102], [5.664, 2.043, 7.654], [4.088, 3.887, 6.714], [4.992, 8.235, 8.713], [2.084, 10.444, 10.761], [6.736, 4.058, 6.293], [1.031, 5.749, 10.708], [9.41, 3.754, 6.11], [3.542, 0.419, 22.519], [8.952, 0.386, 20.452], [2.13, 5.676, 23.004], [2.393, 2.308, 20.932], [2.588, 9.063, 20.602], [8.75, 2.177, 24.483], [8.752, 9.173, 24.484], [4.368, 7.376, 11.18], [1.014, 0.426, 22.718], [6.266, 3.927, 22.719], [0.693, 9.177, 24.53], [6.512, 5.854, 19.116], [10.046, 0.425, 24.111], [0.584, 3.01, 16.599], [0.035, 3.691, 19.147], [2.131, 9.176, 23.004], [2.894, 5.041, 16.138], [8.751, 5.677, 24.486], [0.513, 7.569, 19.101], [8.841, 3.995, 20.38], [8.008, 2.167, 20.847], [4.835, 2.341, 20.042], [7.496, 5.48, 20.892], [6.965, 9.866, 18.14], [3.667, 7.243, 20.326], [9.113, 3.538, 17.078], [8.794, 7.42, 22.526], [3.5, 9.174, 24.477], [8.794, 0.421, 22.527], [0.692, 2.177, 24.531], [0.947, 9.571, 19.3], [5.25, 10.082, 20.115], [1.008, 5.587, 19.127], [6.266, 0.428, 22.718], [3.541, 3.923, 22.52], [1.013, 3.926, 22.716], [4.794, 7.426, 24.105], [2.278, 5.714, 20.818], [7.382, 9.177, 23.011], [2.129, 2.177, 23.003], [7.541, 9.166, 20.744], [5.94, 2.176, 24.532], [5.471, 7.757, 19.369], [7.899, 7.248, 18.899], [0.76, 4.833, 13.675], [4.793, 0.425, 24.104], [10.046, 3.925, 24.11], [0.93, 1.903, 18.292], [4.856, 5.552, 20.442], [1.016, 7.425, 22.717], [6.267, 7.427, 22.72], [3.7, 3.833, 20.447], [4.794, 3.926, 24.104], [5.941, 5.675, 24.532], [10.29, 9.247, 21.036], [8.707, 10.399, 17.171], [9.348, 9.527, 18.881], [7.381, 2.177, 23.01], [3.499, 2.174, 24.474], [3.501, 5.677, 24.475], [0.694, 5.675, 24.53], [10.046, 7.425, 24.109], [2.494, 0.584, 18.777], [9.231, 7.618, 20.328], [3.543, 7.422, 22.519], [9.135, 9.22, 15.651], [10.046, 5.727, 20.53], [8.791, 3.924, 22.527], [7.381, 5.677, 23.012], [5.94, 9.178, 24.531], [3.707, 0.716, 20.378], [8.775, 6.359, 15.92], [1.854, 1.416, 14.414], [2.7, 4.123, 18.609], [10.001, 6.317, 16.185], [6.007, 10.387, 13.259], [2.93, 6.589, 18.442], [0.265, 0.989, 19.993], [9.057, 1.786, 18.142], [0.11, 0.027, 14.76], [4.09, 2.445, 16.127], [1.457, 7.019, 13.566], [1.852, 3.611, 14.981], [5.136, 2.283, 16.599], [1.778, 9.316, 13.975], [7.904, 4.357, 18.565], [0.444, 0.139, 17.326], [8.519, 7.661, 14.098], [0.379, 6.959, 15.512], [0.779, 9.626, 11.214], [10.369, 5.507, 17.181], [8.171, 3.709, 15.345], [10.154, 4.645, 11.872]]}, "structure_after_r2SCAN": {"cell_angstrom": [10.5, 10.5, 30.0], "elements": "O O O Si O O Si O O Si Si Si O O Si Si O Si O Si O Si Si Si O O Si O Si O O O Si Si O O Si O O Si O O Si O O O O O O O O O O Si O Si Si O O Si O O O O O O O O Si O O O O Hf Hf O O O O O O O O Hf Hf O O Hf O O O Hf O O O O Hf Hf O O O O Hf O Hf O O O Hf O Hf Hf O O O O O Hf Hf Hf O O O Hf Hf O O Hf O Hf O O O Hf O Hf O O O O Hf O Hf O O O C Tm O O O Tm O Tm Tm C O O O Tm O O O O Tm", "tags": "011011110011110001000010000011011101011110111101000011001110011110001010212112212221211212111111112222111222212212111221122122111222221121122211111111111111111111111", "positions_angstrom": [[9.99, 1.163, 5.664], [7.215, 0.867, 11.377], [6.482, 9.013, 13.505], [6.334, 0.602, 7.454], [10.28, 8.154, 9.593], [10.075, 7.752, 12.349], [8.786, 1.233, 11.811], [9.318, 0.129, 12.843], [8.33, 4.993, 8.157], [7.31, 4.896, 9.421], [0.252, 2.033, 9.644], [4.432, 8.6, 10.148], [8.346, 9.13, 10.811], [0.307, 3.275, 10.613], [10.016, 8.405, 8.045], [2.273, 7.023, 7.275], [2.165, 5.665, 6.376], [6.948, 5.589, 11.657], [5.89, 4.426, 8.741], [10.462, 2.546, 6.454], [2.137, 4.033, 8.446], [7.879, 7.685, 6.231], [2.997, 5.722, 17.014], [8.198, 4.75, 6.54], [9.816, 9.944, 7.544], [5.176, 10.099, 6.902], [4.969, 8.501, 7.124], [7.59, 0.715, 6.436], [7.794, 2.575, 14.087], [6.964, 6.329, 10.173], [8.616, 7.689, 7.669], [4.588, 5.582, 17.082], [3.975, 5.904, 11.783], [9.972, 8.73, 11.06], [2.608, 6.528, 8.8], [7.706, 4.206, 10.85], [9.007, 10.452, 6.219], [3.979, 10.783, 14.45], [5.463, 5.317, 12.183], [7.105, 10.078, 10.361], [2.943, 0.34, 12.114], [3.49, 7.952, 6.68], [5.814, 9.43, 18.935], [6.396, 1.902, 13.809], [9.478, 1.208, 10.338], [8.627, 1.727, 15.256], [8.546, 9.016, 5.468], [3.042, 6.082, 13.053], [6.987, 0.029, 8.819], [0.841, 7.789, 7.324], [8.214, 6.169, 5.697], [1.482, 3.083, 6.093], [3.348, 4.893, 10.679], [2.561, 0.271, 13.753], [6.249, 7.796, 6.386], [5.566, 3.624, 7.342], [2.123, 5.215, 9.636], [8.046, 6.065, 12.668], [1.625, 1.148, 9.802], [2.477, 4.132, 6.861], [10.492, 2.224, 8.036], [8.753, 2.635, 12.713], [5.608, 9.562, 10.828], [3.092, 9.476, 9.952], [5.697, 2.439, 16.523], [5.664, 2.043, 7.654], [4.088, 3.887, 6.714], [4.992, 8.235, 8.713], [2.08, 10.442, 10.761], [6.736, 4.058, 6.293], [0.844, 5.731, 10.446], [9.41, 3.754, 6.11], [3.01, 0.752, 21.895], [8.429, 0.749, 19.809], [1.597, 6.009, 22.38], [1.867, 2.663, 20.237], [1.998, 9.354, 20.06], [8.218, 2.51, 23.86], [8.22, 9.506, 23.861], [4.223, 7.394, 11.157], [0.482, 0.759, 22.095], [5.733, 4.26, 22.095], [0.16, 9.51, 23.907], [6.046, 6.149, 18.441], [9.514, 0.758, 23.487], [0.217, 3.21, 16.19], [-0.443, 3.967, 18.672], [1.598, 9.509, 22.38], [2.237, 5.638, 15.617], [8.219, 6.01, 23.862], [-0.052, 7.861, 18.493], [8.311, 4.309, 19.782], [7.443, 2.508, 20.287], [4.364, 2.657, 19.466], [6.989, 5.844, 20.266], [6.31, 10.263, 17.659], [3.216, 7.631, 19.739], [8.707, 3.684, 16.597], [8.261, 7.753, 21.902], [2.968, 9.506, 23.853], [8.262, 0.754, 21.904], [0.16, 2.51, 23.908], [0.413, 9.841, 18.735], [4.606, 10.155, 19.718], [0.484, 5.916, 18.588], [5.734, 0.761, 22.094], [3.009, 4.256, 21.897], [0.481, 4.259, 22.092], [4.262, 7.759, 23.482], [1.81, 6.036, 20.228], [6.85, 9.51, 22.388], [1.596, 2.51, 22.38], [6.996, 9.473, 20.151], [5.408, 2.509, 23.908], [4.984, 8.022, 18.704], [7.399, 7.556, 18.254], [0.453, 5.054, 13.505], [4.261, 0.758, 23.48], [9.514, 4.258, 23.486], [0.598, 2.231, 17.956], [4.375, 5.877, 19.803], [0.483, 7.758, 22.094], [5.735, 7.76, 22.097], [3.242, 4.199, 19.836], [4.262, 4.258, 23.481], [5.408, 6.008, 23.909], [9.719, 9.536, 20.438], [8.044, 10.718, 16.694], [8.792, 9.837, 18.312], [6.848, 2.51, 22.387], [2.967, 2.507, 23.85], [2.968, 6.01, 23.852], [0.161, 6.008, 23.906], [9.514, 7.758, 23.486], [2.107, 0.859, 18.212], [8.677, 7.92, 19.725], [3.011, 7.754, 21.895], [8.724, 9.512, 15.36], [9.531, 6.039, 19.964], [8.259, 4.257, 21.904], [6.849, 6.01, 22.389], [5.408, 9.511, 23.908], [3.254, 1.056, 19.804], [8.179, 6.688, 15.565], [1.605, 1.582, 14.105], [2.251, 4.506, 17.994], [9.386, 6.596, 15.854], [5.497, 10.663, 12.985], [2.423, 7.013, 17.912], [-0.196, 1.243, 19.51], [8.486, 2.01, 17.81], [-0.11, 0.246, 14.696], [3.83, 3.12, 15.33], [1.331, 7.079, 13.751], [1.588, 3.781, 14.619], [4.785, 2.76, 15.895], [1.601, 9.468, 14.081], [7.395, 4.607, 17.978], [0.02, 0.488, 16.92], [8.225, 8.067, 13.756], [-0.211, 7.299, 15.29], [0.744, 9.723, 11.273], [9.765, 5.687, 16.761], [7.806, 4.0, 14.863], [9.936, 4.85, 11.684]]}, "notes_on_the_results": {"known_limit": "Where our DFT code holds a lanthanide's 4f shell in the core, it uses pslibrary's PAW files with an added f projector. That projector was set by agreement with VASP, so a repeat in VASP isn't wholly independent. "}, "run_times": ["melt and quench of 2 cells with the learned potential PET-MAD, 64 runs (165 atoms): 2,733 to 6,020 s each on 4 vCPUs (AMD EPYC).", "r²SCAN relaxation in our DFT code, 126 runs (165 atoms): 150 to 1,183 s each on 16 vCPUs (AMD EPYC, Intel Xeon).", "HSE06 single point in our DFT code, 4 runs (165 atoms): 540 to 1,807 s each on 16 vCPUs (AMD EPYC, Intel Xeon)."]}